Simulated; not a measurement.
{"formula": "HoCuSb2", "space_group": "P4/nmm", "property": "phonon-limited electrical resistivity", "method": {"name": "Harmonic phonons and their coupling to the electrons by linear response in r²SCAN, without spin–orbit coupling, and then the Boltzmann equation, whose result our own script scales to the converged plasma energy", "program": "our DFT code", "known_error": "In our tests it gave 0.35 to 1.6 times the measured resistivities of 37 compounds, and typically 0.85 times, but no crystal in those tests has 4f moments."}, "notes": ["The mesh of phonons stands for a supercell 16 Å wide. The electrons' smearing of 0.4 eV, with which the phonons were calculated, can hide a weak charge-density wave. For the sums over the Fermi surface, the phonons and their coupling were interpolated onto a much denser mesh.", "The resistivity that is given without an axis is the inverse of the conductivity's mean over directions, the mean free path is a mean too, and the plasma energy a root mean square.", "The 4f moments of Ho, which would scatter the carriers too, are left out.", "In our tests on 20 superconductors, λ in r²SCAN was typically 1.5 times the value inferred from experiment.", "The remaining notes are on the crystal's structure and ground state.", "Ho is calculated as trivalent, with its 4f electrons held in the core, so their moment and levels are left out. Its PAW file is pslibrary's, regenerated with an added f projector that was set by agreement with VASP.", "The ground state's values with spin–orbit coupling are our DFT code's without it, plus the changes that VASP finds in r²SCAN, since our DFT code can't add it with our PAW files that hold 4f electrons in the core."], "values": {"resistivity_300K_microohm_cm": 20, "resistivity_by_axis_300K_microohm_cm": {"a": 14, "c": 95}, "resistivity_rise_300K_percent_per_K": 0.35, "resistivity_77K_microohm_cm": 4.0, "resistivity_of_8nm_wire_along_best_of_three_axes_300K_microohm_cm": 35, "current_weighted_mean_free_path_300K_nm": 9.7, "drude_lifetime_300K_fs": 9.2, "electronic_thermal_conductivity_by_wiedemann_franz_300K_W_per_m_K": 36, "plasma_energy_eV": 5.1, "plasma_energy_by_axis_eV": {"a": 6.1, "c": 2.4}, "root_mean_square_fermi_speed_1e6_m_per_s": 0.87, "states_of_both_spins_at_fermi_level_per_eV_per_atom": 0.3, "electron_phonon_coupling_lambda": 0.42, "transport_electron_phonon_coupling": 0.47, "phonon_energy_below_which_half_of_the_transport_coupling_lies_meV": 12, "phonon_energy_below_which_half_of_the_resistivity_at_77K_lies_meV": 11}, "structure": {"origin_choice": 2, "cell": {"a": 4.243, "c": 9.991}, "sites": [["Ho", "2c", 0.25, 0.25, 0.2518], ["Cu", "2a", 0.75, 0.25, 0], ["Sb", "2b", 0.75, 0.25, 0.5], ["Sb", "2c", 0.25, 0.25, 0.8404]], "relaxed_in": "r²SCAN", "starting_structure": "a calculated one from the Materials Project"}, "ground_state": {"method": "r²SCAN", "program": "our DFT code", "energy_above_hull_meV_per_atom": 3, "magnetic_order_without_4f_moments": "none"}, "notes_on_the_results": {"notes": ["In μΩ cm, the resistivity is 1207 times the transport coupling, λ_tr, over the square of the plasma energy in eV, times 0.98 for how fully 300 K excites the phonons, and times 0.96 for the rest: the current favours the states that scatter least, and the bands change within kT of the Fermi level. The rise with temperature and the value at 77 K are by Ziman's formula, which at 77 K lay 10 to 80% above the full Boltzmann equation in our tests.", "The wire is a square one along a, the best of three directions at right angles, whose walls scatter every electron diffusely. Wires in other directions may differ: in our two tests on cubic metals, they gave up to 7% more in NiAl, and about twice as much in ReO₃.", "The mean free path isn't scaled to the converged plasma energy, and its convergence with the mesh for the Fermi surface wasn't checked. With an eighth of the points on the mesh for the Fermi surface, the resistivity comes out 1% lower, and changes by up to 2% along single directions, and the wire's differs by under 1%. The full mesh's density of states is within 3% of the converged one. There were 2 runs, in which the phonons' mesh, the k-points and the Fermi surface's mesh stood for supercells of the following widths. At 12, 36 and 96 Å, the softest phonons depended much on their interpolation, and λ was 0.42. The run at 16, 31 and 94 Å gave this result. At q = (0, 0, 0.5), q = (0.5, 0, 0.5) and q = (0.5, 0.5, 0.5) in the reciprocal axes of the cell that is given, where a distortion would double the primitive cell, the phonons are merely interpolated, so an instability there could be missed."]}, "run_times": {"this_property": ["Our DFT code, r²SCAN single point, 2 runs (8 atoms): 9 s (64 k-points) and 21 s (486 k-points) on 4 vCPUs (Intel Xeon).", "Our DFT code, r²SCAN relaxation (8 atoms, 216 k-points, 2 steps): 15 s on 4 vCPUs (Intel Xeon).", "Our DFT code, r²SCAN DFPT electron–phonon coupling with its ground state, Boltzmann resistivity and Eliashberg equations, 2 runs (8 atoms): 25 min (128 k-points, 16-point q-mesh, 3,456-point fine k- and q-mesh) and 46 min (216 k-points, 8-point q-mesh, 4,096-point fine k- and q-mesh) on 60 vCPUs (Intel Xeon).", "Together these used 71 vCPU-hours."]}}